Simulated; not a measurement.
{"formula": "Mn3Al9Si", "space_group": "P6_3/mmc", "property": "vacancy", "of": {"defect": "Si vacancy", "ends_as": "Al on Si's site, 4.3 Å from a vacancy of Al", "charge": 0}, "method": {"name": "r²SCAN supercell, relaxed in a fixed cell", "program": "dft", "known_error": "In 25 pure metals the vacancy's energy was 0.3 eV from the measured one on average and up to 1.1 eV off; no alloy or metallic compound was checked, and of magnetic compounds only two oxides, whose O vacancies were 0.3 and 0.9 eV too high."}, "notes": ["Those differ slightly, which adds to the error of any difference between the runs, and can by itself fail a check.", "It is in a ferromagnetic supercell of 78 atoms that repeats every 10.7 Å.", "In the compound the chemical potential of Si is at most its element's, and wherever it is lower, the vacancy costs less by as much.", "The remaining notes are on the crystal's structure and ground state.", "r²SCAN can give a metal moments that are too large, or that the real one lacks, and can choose the wrong order."], "values": {"formation_energy_with_its_atom_put_in_its_element_eV": 1.77, "the_same_with_no_atom_moved_eV": 2.29, "element_as": "Si (space group Fd-3m)", "change_of_net_moment_muB": 0.3}, "structure": {"cell": {"a": 7.467, "c": 7.682}, "sites": [["Mn", "6h", 0.1166, 0.2332, 0.25], ["Al", "6h", 0.4573, 0.9146, 0.25], ["Al", "12k", 0.2025, 0.405, 0.5619], ["Si", "2a", 0, 0, 0]], "relaxed_in": "r²SCAN", "starting_structure": "a calculated one from the Materials Project"}, "ground_state": {"method": "r²SCAN", "program": "dft", "energy_above_hull_meV_per_atom": 0, "magnetic_order": "ferromagnetic"}, "notes_on_the_results": {"notes": ["Relaxing moves the nearest atoms: 6 Mn by 0.04 Å outwards; 6 Al by 0.01 Å outwards. One Al atom moves into the empty site and leaves its own, so the defect is an antisite, 4.3 Å from a vacancy of Al. The distances that shorten by 0.4 Å or more, to under 3.6 Å, are 1 Al–Mn from 5.40 to 2.48 Å, 2 Al–Mn from 6.41 to 2.48 Å, 1 Al–Mn from 4.37 to 2.48 Å, 2 Al–Al from 4.65 to 2.67 Å, 1 Al–Al from 6.50 to 2.67 Å and 2 Al–Al from 5.38 to 2.67 Å.", "A learned potential (PET-OMat) gave DFT its first guess, and found no other low minimum by pushing the atoms around this vacancy. The potential also relaxed nearby atoms of other elements into the empty site. Only its lowest result was a further starting structure for DFT, with one Al moved in from 4.3 Å away, though the nearest Al lies at 2.7 Å. That led to the lowest form. A form with the site still empty could persist behind a barrier, which wasn't calculated. Such a search can miss a still lower form. Also relaxed: the same site from its first guess, 0.43 eV higher (its largest move is Mn's 0.05 Å)."]}, "run_times": {"this_property": ["The learned potential PET-OMat, relaxations of a supercell with a vacancy (77 atoms, 1 defect position): 37 s on 16 vCPUs (Intel Xeon).", "r²SCAN relaxation in a fixed cell (77 atoms, 3×3×3 k-mesh, spin-polarised, 4 steps): 2.5 min on 16 vCPUs (AMD EPYC).", "r²SCAN single point, 3 runs (spin-polarised): from 97 s (77 atoms, 3×3×3 k-mesh) to 6.9 min (77 atoms, 175 k-points) on 16 vCPUs, summing to 14 min.", "r²SCAN single point (26 atoms, 81 k-points, spin-polarised): 32 s on 4 vCPUs (AMD EPYC).", "r²SCAN relaxation in a fixed cell, 2 runs (3×3×3 k-mesh, spin-polarised): 3.7 min (77 atoms, 5 steps) and 11 min (78 atoms, 4 steps) on 16 vCPUs (Intel Xeon).", "r²SCAN single point (77 atoms, 175 k-points, spin-polarised): 5.3 min on 32 vCPUs (Intel Xeon).", "r²SCAN single point (77 atoms, 3×3×3 k-mesh, spin-polarised): 97 s on 16 vCPUs (Intel Xeon).", "Together these used 12 vCPU-hours.", "Its runs, timed or not, include those on the perfect crystal, but not any shared ones behind its element's energy.", "Besides those, the learned potential PET-OMat, relaxations with an atom of another element moved into the empty site: 8 min on 16 vCPUs (Intel Xeon), for 64 vacancies at once."]}}